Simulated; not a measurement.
{"reaction": "LaCl2 → LaCl + Cl", "what": "Loss of Cl from lanthanum dichloride as a radical, in the gas", "about": "Each species is calculated as one uncharged molecule in vacuum, in its lowest form found, whatever its form in a real solid, liquid or vapour. Molecules are chosen to fill series, and some have never been made.", "series": ["Loss of Cl from MCl2 as a radical, in the gas", "Loss of X from LaX2 as a radical, in the gas", "Loss of Cl from LaClₙ as a radical, in the gas"], "method": {"program": "The DFT code, in Gaussian basis sets, with all electrons and scalar relativity (X2C).", "structures": "Shapes, conformers and spins were searched with the learned potential OrbMol-v2. The lowest few of each spin were then relaxed in PBE0-D3(BJ), which also gave the harmonic vibrations. That used x2c-TZVPPall on C and H, and the energies' basis on other atoms.", "energies": "Single points on those structures, each with a search for lower electronic states, in x2c-TZVPPall (quadruple zeta from K on) with added diffuse functions, and with no counterpoise correction. Open shells are unrestricted, and so is a singlet where that lowers it. Each species has the spin that is lowest in ωB97M-V, which is the main method. ωB97M(2) is a double hybrid. Its second-order term can fail badly for a partly filled d shell, above all in the first row.", "CCSD(T)": "On restricted Hartree–Fock orbitals, in x2c-TZVPPall, plus MP2's change on going to x2c-QZVPPall with added diffuse functions. Hf to Hg instead have cc-pwCVTZ-PP and cc-pwCVQZ-PP, with core potentials. The valence is correlated, with any shells just under it, and the rest is frozen. It isn't extrapolated to a complete basis.", "thermal_terms": "An ideal gas at 1 bar, of rigid rotors with PBE0-D3(BJ)'s unscaled harmonic vibrations. The entropy of modes under about 100 cm⁻¹ is damped by Grimme's formula. Only one conformer counts, so entropies and free energies of floppy molecules are rough. All the methods share these terms, and the spin–orbit shift.", "charges_and_bond_orders": "Intrinsic charges and spin populations come from the DFT code's own form of intrinsic atomic orbitals, and bond orders are Wiberg–Mayer indices in similar orbitals.", "spin_orbit_coupling": "Its shift is that of self-consistent two-component PBE0, in a triple-zeta basis with spin–orbit core potentials on heavy atoms. A light degenerate radical has its first-order lowering instead, and a free F, Cl or Br atom has its hydride's shift plus that lowering (an atom's from the DFT code's built-in PBE atom)."}, "check_against_measurements": "This reaction counts as unchecked, as the check had too few cases like it. On 30 measured transition metals' bond enthalpies (nearly all to F, Cl or methyl, and none of them to Zr or Hf), ωB97M-V is off by a mean of 18 kJ/mol (4.8%), and passes the marks that were set beforehand.", "check_of_the_search": "Of 139 random reactions that were searched again, with 2.5 times the effort and other random starts, 0 of 263 species and 2 of 32 saddles came out over 4 kJ/mol lower. The largest fall in a barrier was 41 kJ/mol (13%). The reaction enthalpies moved by a mean of 0.1 kJ/mol (0.04%). That leaves out 1 whose repeat hadn't ended.", "doubts": ["Some of these results are doubtful; see the notes after them."], "products_less_reactants": {"enthalpy_at_298_K_kJ_per_mol": {"ωB97M-V": 506.5, "PBE0-D3(BJ)": 508.0, "r²SCAN-D4": 511.2, "ωB97M(2)": 502.0, "CCSD(T)": 483.5}, "agreement": "The 5 values agree on its sign. They span 28 kJ/mol, or 5% of ωB97M-V's.", "its_parts_kJ_per_mol": {"ωB97M-V electronic energy": 514.0, "spin–orbit shift": -7.1, "PBE0-D3(BJ) zero-point energy": -2.3, "heating to 298 K": 1.8}, "PBE0-D3(BJ)_entropy_at_298_K_J_per_mol_K": 105, "ωB97M-V_Gibbs_energy_at_1_bar_kJ_per_mol": {"298 K": 475, "500 K": 453, "700 K": 431}, "D3(BJ)_dispersion's_part_of_PBE0's_value_kJ_per_mol": 4.3}, "the_broken_bond_in_PBE0-D3(BJ)": {"ligand": "Cl", "distances_Å": {"La–Cl": 2.543}, "bond_order": 1.11, "relaxed_force_constant_N_per_m": 169, "ligand's_intrinsic_charge_e": -0.36, "ligand's_Bader_charge_e": -0.7, "electronic_energy_to_part_the_unrelaxed_fragments_kJ_per_mol": 514, "their_relaxation_afterwards_kJ_per_mol": {"the rest": -1, "the ligand": 0}}, "ceilings_on_the_rate": {"method": "A rough ceiling, as no path was searched: the equilibrium constant, times the rate at which the two products would rejoin if every collision of hard spheres 5 Å across did so, and at most kT/h. A barrier to rejoining, a change of spin or the need to line up makes the real rate lower, perhaps by powers of ten. It's the forward rate alone, in the high-pressure limit, so a small molecule at a reactor's pressure can be far slower, and a surface far faster. The rates aren't checked against measurements, and an error of 10 kJ/mol changes one 8-fold at 300 °C. The methods share their entropies, whose error can be tenfold too, and isn't in the spread.", "200 °C": {"log10_of_the_rate_per_s": {"ωB97M-V": -40.5, "PBE0-D3(BJ)": -40.7, "r²SCAN-D4": -41.0, "ωB97M(2)": -40.0, "CCSD(T)": -38.0}, "spread_across_methods_in_powers_of_ten": 3.0, "in_ωB97M-V": {"set_by": "the products' parting", "ΔH_kJ_per_mol": 507, "log10_of_the_prefactor_of_exp(−ΔH/RT)_per_s": 15.5}}, "300 °C": {"log10_of_the_rate_per_s": {"ωB97M-V": -30.7, "PBE0-D3(BJ)": -30.9, "r²SCAN-D4": -31.2, "ωB97M(2)": -30.3, "CCSD(T)": -28.7}, "spread_across_methods_in_powers_of_ten": 2.5, "in_ωB97M-V": {"set_by": "the products' parting", "ΔH_kJ_per_mol": 507, "log10_of_the_prefactor_of_exp(−ΔH/RT)_per_s": 15.5}}, "400 °C": {"log10_of_the_rate_per_s": {"ωB97M-V": -23.9, "PBE0-D3(BJ)": -24.0, "r²SCAN-D4": -24.2, "ωB97M(2)": -23.5, "CCSD(T)": -22.1}, "spread_across_methods_in_powers_of_ten": 2.1, "in_ωB97M-V": {"set_by": "the products' parting", "ΔH_kJ_per_mol": 507, "log10_of_the_prefactor_of_exp(−ΔH/RT)_per_s": 15.5}}}, "species": [{"species": "LaCl2", "name": "lanthanum dichloride", "formula": "Cl2La", "spin": "doublet", "⟨S²⟩_in_ωB97M-V": 0.751, "starts_relaxed": {"by the learned potential": 8, "by DFT, until clearly higher": 3}, "in_PBE0-D3(BJ)": {"bonds_to_the_centre": [{"ligand": "Cl", "count": 2, "distances_Å": {"La–Cl": 2.543}, "bond_order": 1.11, "relaxed_force_constant_N_per_m": 169, "ligand's_intrinsic_charge_e": -0.36}], "angles_degrees": {"Cl–La–Cl": [116]}, "centre's_charge_e": {"intrinsic": 0.72, "Bader": 1.41}, "centre's_intrinsic_spin_population": 1.02, "dipole_moment_D": 4.86, "highest_filled_level_eV": -4.35, "orbital_gap_eV": 2.19, "zero_point_energy_kJ_per_mol": 4.2, "entropy_at_298_K_J_per_mol_K": 317, "strongest_harmonic_infrared_bands_[cm⁻¹,km/mol]": [[323, 160]], "atoms_Å": "La 0.000 0.000 0.000; Cl -2.368 -0.686 0.623; Cl 1.252 -1.591 -1.539"}}, {"species": "LaCl", "name": "lanthanum monochloride", "formula": "ClLa", "spin": "singlet", "⟨S²⟩_in_ωB97M-V": 0.358, "spins_tried": ["singlet", "triplet"], "electronic_energies_of_other_low_spins_over_this_one_kJ_per_mol": {"triplet": {"ωB97M-V": 14.1, "PBE0-D3(BJ)": -1.2, "r²SCAN-D4": -2.8, "ωB97M(2)": 13.0}}, "starts_relaxed": {"by the learned potential": 18, "by DFT, until clearly higher": 2}, "in_PBE0-D3(BJ)": {"bonds_to_the_centre": [{"ligand": "Cl", "count": 1, "distances_Å": {"La–Cl": 2.512}, "bond_order": 1.21, "relaxed_force_constant_N_per_m": 178, "ligand's_intrinsic_charge_e": -0.31}], "centre's_charge_e": {"intrinsic": 0.31, "Bader": 0.7}, "centre's_intrinsic_spin_population": 0.0, "dipole_moment_D": 3.88, "highest_filled_level_eV": -4.2, "orbital_gap_eV": 2.44, "zero_point_energy_kJ_per_mol": 2.0, "entropy_at_298_K_J_per_mol_K": 257, "strongest_harmonic_infrared_bands_[cm⁻¹,km/mol]": [[327, 68]], "atoms_Å": "La 0.000 0.000 0.000; Cl -2.480 0.050 -0.393"}}, {"species": "Cl", "name": "chlorine atom", "formula": "Cl", "smiles": "[Cl]", "spin": "doublet", "⟨S²⟩_in_ωB97M-V": 0.752}], "notes_on_the_results": {"doubts": ["In ωB97M-V, LaCl is a mixture of spins (⟨S²⟩ is 0.36, against 0.00 for a pure singlet), and its energy isn't corrected for that.", "The methods disagree on the spin of LaCl: the triplet is lower in PBE0-D3(BJ) and r²SCAN-D4. Every value is for the singlet."]}, "run_times": ["search over shapes, conformers and spins, with the learned potential OrbMol-v2, 2 runs (2 to 3 atoms): 8 to 11 s each on 4 vCPUs (AMD EPYC).", "PBE0-D3(BJ) relaxations and vibrations, in the DFT code, 3 runs (1 to 3 atoms): 5 to 355 s each on 4 vCPUs (AMD EPYC, Intel Xeon).", "single points in four functionals, with PBE0's charges and bond orders, in the DFT code, 4 runs (1 to 3 atoms): 7 to 198 s each on 4 vCPUs (AMD EPYC, Intel Xeon).", "PBE0 single points without and with spin–orbit coupling, in the DFT code, 3 runs (2 to 3 atoms): 3 to 35 s each on 4 vCPUs (AMD EPYC).", "CCSD(T) in a triple-zeta basis, and MP2 in a quadruple-zeta one, in the DFT code, 2 runs (2 to 3 atoms): 12 to 99 s each on 8 vCPUs (AMD EPYC).", "CCSD(T) in a triple-zeta basis, and MP2 in a quadruple-zeta one, in the DFT code (1 atoms): 4 s on 4 vCPUs (AMD EPYC).", "PBE0-D3(BJ) single points of the two unrelaxed fragments, in the DFT code (2 atoms): 45 s on 4 vCPUs (AMD EPYC)."]}